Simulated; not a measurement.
{"formula": "YbSn", "space_group": "P4/mmm", "property": "orbital make-up of the electronic states", "method": {"name": "r²SCAN, with Löwdin's projections of the states", "program": "our DFT code", "known_error": "In our tests on 61 crystals, our DFT code and VASP agreed within 0.05 eV on a centre and 1 point on a share nine times in ten, but another choice of orbitals often changes a share by 10 to 60% of itself, and typically moves a centre by 0.1 eV, or by 0.3 for an early metal's d and 0.7 for a metal's p."}, "notes": ["Our DFT code projects the states on free atoms' orbitals, made orthogonal by Löwdin's method, and our own script averages over energy, so counts and shares are approximate.", "A shell's centre is the mean energy of the middle 80% of its filled states, over all its element's atoms, and its marks are the means around their 10% and 90% points. Its count includes its share of the bonds, so a formally empty shell has one too.", "Energies are from the Fermi level, and states are counted down to −12 eV, or −17 for Yb 5d, Sn 5s and Sn 5p. A shell may have gaps between its marks, so its centre is a mean and needn't be a level. Weight in a distant band can pull a mark far out, and the centre too.", "Densities of states are of both spins, and are converged to about 5%, except beside narrow peaks and in dips. Those at the Fermi level are averaged over about 0.1 eV, so beside a steep edge they take in its tail.", "The rest of the states lies in shells that aren't named, such as most elements' outer s, or in no orbital, as between the atoms. Most metals' empty p shells aren't projected on, so their neighbours' counts and shares take in part of that weight.", "The d shell of Yb is wide enough to take in part of the neighbours' states, so its weight in the filled states and at the Fermi level can be too high.", "These states are calculated without spin–orbit coupling, which would split Sn 5p and Yb 4f.", "The remaining notes are on the crystal's structure and ground state.", "A real form can lie above another if it is made at high pressure or temperature. DFT can also misrank two forms, as r²SCAN puts rutile above anatase, and hcp Co above bcc.", "r²SCAN binds trivalent Yb too weakly, by about 0.6 eV for each Yb atom beyond its usual error, and divalent YbCl₂ by 0.4, in our tests against measurement. It also puts Yb's filled 4f levels too high, which narrows the gap of a compound of divalent Yb or closes it."], "caution": "The crystal's structure or ground state is in some doubt; see the notes after the results.", "values": {"filled_shells": {"Yb 5d": {"electrons_per_atom": 1.8, "centre_eV": -3.47, "lower_mark_eV": -8.0, "upper_mark_eV": -0.7}, "Yb 4f": {"electrons_per_atom": 13.8, "centre_eV": -0.5, "lower_mark_eV": -0.6, "upper_mark_eV": -0.4}, "Sn 5s": {"electrons_per_atom": 1.2, "centre_eV": -7.43, "lower_mark_eV": -9.0, "upper_mark_eV": -3.6}, "Sn 5p": {"electrons_per_atom": 2.6, "centre_eV": -2.41, "lower_mark_eV": -5.0, "upper_mark_eV": -0.8}}, "states_at_the_fermi_level_per_eV_per_atom": 0.61, "mean_states_per_eV_per_atom_in_ranges_from_the_fermi_level": {"−1.5 to 0 eV": 4.97, "−0.3 to 0 eV": 0.79, "0 to 0.3 eV": 0.56, "0 to 1.5 eV": 0.65}, "shares_at_the_fermi_level_percent": {"Yb 4f": 40, "Sn 5p": 27, "Yb 5d": 23, "Sn 5s": 5, "the rest": 5}, "states_at_the_fermi_level_per_eV_per_atom_of_its_element": {"Yb 5d": 0.28, "Yb 4f": 0.49, "Sn 5s": 0.065, "Sn 5p": 0.33}}, "structure": {"cell": {"a": 3.461, "c": 4.408}, "sites": [["Yb", "1a", 0, 0, 0], ["Sn", "1d", 0.5, 0.5, 0.5]], "relaxed_in": "r²SCAN", "starting_structure": "a measured one from the Crystallography Open Database"}, "ground_state": {"method": "r²SCAN", "program": "our DFT code", "energy_above_hull_meV_per_atom": 13, "magnetic_order": "none"}, "notes_on_the_results": {"notes": ["Within 1.5 eV of the Fermi level the density of states, per eV and atom and averaged over about 0.1 eV, is highest (28.96) at −0.50 eV. It stays above half of that from −0.62 to −0.38 eV. Within 1.5 eV of the Fermi level it is lowest (0.56) at +0.15 eV.", "The remaining notes are on the crystal's structure and ground state.", "The crystal lies 13 meV per atom above another structure of this formula, one built by analogy with a form of CaSn, in space group Cmcm.", "Spin–orbit coupling takes the ground state's density of states at the Fermi level from 0.61 to 0.91 per eV per atom. So large a change may come from a sharp peak, and is then unreliable."]}, "run_times": {"this_property": ["Our DFT code, r²SCAN single point with density of states (2 atoms, 800 k-points, 5,415-point k-mesh for the density of states): 14 s on 4 vCPUs (AMD EPYC)."]}}